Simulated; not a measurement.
{"formula": "AgCuPS4", "space_group": "I-4", "property": "lattice thermal conductivity", "of": {"temperature_K": 300}, "method": {"name": "the phonons' Boltzmann equation with three-phonon, four-phonon and isotope scattering but none by electrons, and wave-like tunnelling between branches, on forces from r²SCAN", "program": "The DFT code, phono3py 4.13 and FourPhonon 1.3, with our own scripts for the force constants", "known_error": "In our test on six metals, against the lattice's part in published calculations that have the electrons' scattering, three came within 15% and three were about 2 to 4 times too high, and four carbides and nitrides that we checked for their high values were 4 to 9 times too high."}, "notes": ["Ag and Cu are ordered here on sites with like surroundings, over which a real sample may mix them at random. The conductivity is the ordered model's. Scattering by disorder is left out, so the disordered alloy's may be several times lower, above all where it mixes unlike masses.", "The conductivity is a mean over directions, for the perfect lattice as it is at 0 K, whether or not that survives to this temperature.", "The force constants were fitted to the forces in 206 randomly displaced supercells, without the long-range forces of Born charges, which need a gap.", "In r²SCAN the crystal has no gap, or one of under 0.1 eV. Heat that electrons carry, which is most of a good metal's, is left out, and so is their scattering of phonons. In our test, InAs, InSb and black phosphorus, whose calculated gaps are under 0.1 eV, came within 13% of their measured conductivities. Cu, TiC and θ-TaN came within 15% of the lattice's part in published calculations that have that scattering, but W was 4 times as high. Al was about 2 to 3.5 times as high as published even without it. TiN, HfN, TaC and NbC, which were checked for their high values, were 4 to 9 times as high as published lattice parts.", "The strongest bonds set the cubic forces' share, which says little of a loosely held atom.", "The carriers' medians are weighted by the heat that each mode carries, and that of the free path needn't be the product of the other two. These medians follow whichever modes still carry the heat, so more scattering can raise them.", "Branches are counted from the lowest at each wavevector.", "The phonons' mesh has 1,694 wavevectors, and a listed mode's share of the heat is that of all its equivalent wavevectors together. The modes nearest Γ also stand for the longer waves that the mesh misses, so their shares, and those of the lowest frequencies, depend on the mesh. The four-phonon rates are sampled at random, so the lifetime and share of a mode that is scattered mostly that way can be far off.", "Tunnelling between branches is in the conductivity, and is left out of the shares of the heat and of the medians.", "The heat capacity and the diffusivity too are the vibrations' alone.", "The supercells' electrons are smeared by 0.2 eV, which weakens any anomaly that comes from the Fermi surface.", "Wavevectors q are in the reciprocal axes of the conventional cell."], "caution": "Some of these results are doubtful; see the notes after them.", "structure": {"cell": {"a": 5.926, "c": 8.62}, "sites": [["Ag", "2a", 0, 0, 0], ["Cu", "2b", 0, 0, 0.5], ["P", "2c", 0, 0.5, 0.25], ["S", "8g", 0.1926, 0.2729, 0.3713]], "relaxed_in": "r²SCAN", "starting_structure": "a calculated one from the Alexandria database"}, "values": {"conductivity_W_per_m_K": 1.3, "conductivity_by_axis_W_per_m_K": {"a": 1.4, "b": 1.4, "c": 1.2}, "isotopically_pure_conductivity_W_per_m_K": 1.3, "conductivity_in_100_nm_grains_W_per_m_K": 0.93, "conductivity_by_axis_within_one_100_nm_grain_W_per_m_K": {"a": 1.0, "b": 1.0, "c": 0.75}, "frequency_below_which_heat_is_carried_in_100_nm_grains_cm-1": {"50%": 35, "90%": 93}, "percent_of_heat_by_the_lowest_three_branches_in_100_nm_grains": 79, "lattice_thermal_diffusivity_mm2_per_s": 0.79, "isochoric_heat_capacity_MJ_per_m3_K": 1.69, "heat_carriers": {"median_free_path_nm": 34, "median_speed_km_per_s": 2.0, "median_lifetime_ps": 15, "percent_of_heat_capacity_that_carries_half_the_heat": 0.44}, "frequency_below_which_heat_is_carried_cm-1": {"50%": 27, "90%": 78}, "percent_of_heat_by_frequency_cm-1": {"0 to 20": 30, "20 to 40": 40, "40 to 60": 15, "60 to 80": 5, "80 to 100": 3, "100 to 120": 2, "over 120": 4}, "percent_of_heat_by_branch": {"1": 22, "2": 41, "3": 23, "4": 3, "5": 2, "6": 3, "7 to 21": 6}, "modes_that_carry_the_most_heat": [{"branch": 3, "at": "q = (1/11, 0, 0)", "equivalent_wavevectors": 4, "frequency_cm-1": 20, "speed_km_per_s": 3.9, "lifetime_ps": 38, "percent_of_heat": 5.3}, {"branch": 2, "at": "q = (1/11, 0, 0)", "equivalent_wavevectors": 4, "frequency_cm-1": 11, "speed_km_per_s": 2.2, "lifetime_ps": 120, "percent_of_heat": 5.0}, {"branch": 2, "at": "q = (1/11, 0, 1/7)", "equivalent_wavevectors": 8, "frequency_cm-1": 16, "speed_km_per_s": 2.2, "lifetime_ps": 52, "percent_of_heat": 4.3}, {"branch": 3, "at": "q = (0, 0, 1/7)", "equivalent_wavevectors": 2, "frequency_cm-1": 20, "speed_km_per_s": 3.5, "lifetime_ps": 57, "percent_of_heat": 3.7}, {"branch": 1, "at": "q = (1/11, 0, 0)", "equivalent_wavevectors": 4, "frequency_cm-1": 10, "speed_km_per_s": 2.0, "lifetime_ps": 86, "percent_of_heat": 3.3}, {"branch": 3, "at": "q = (1/11, 0, 1/7)", "equivalent_wavevectors": 8, "frequency_cm-1": 30, "speed_km_per_s": 3.6, "lifetime_ps": 15, "percent_of_heat": 3.1}, {"branch": 2, "at": "q = (1/11, 1/11, 0)", "equivalent_wavevectors": 4, "frequency_cm-1": 15, "speed_km_per_s": 2.1, "lifetime_ps": 66, "percent_of_heat": 2.4}, {"branch": 3, "at": "q = (1/11, 1/11, 0)", "equivalent_wavevectors": 4, "frequency_cm-1": 29, "speed_km_per_s": 3.7, "lifetime_ps": 21, "percent_of_heat": 2.4}], "heat_capacity_weighted_anharmonic_linewidth_percent_of_frequency": 4.0, "cubic_forces_at_classical_thermal_displacements_percent_of_harmonic": 21, "four_phonon_percent_of_heat_carrying_phonons_scattering": 23, "tunnelling_percent_of_conductivity": 8}, "ground_state": {"method": "r²SCAN", "program": "dft", "energy_above_hull_meV_per_atom": 23, "magnetic_order": "none"}, "notes_on_the_results": {"notes": ["Its phonons live so long that scattering by electrons, which is left out, may well dominate. So the conductivity may be several times too high, and fall too fast with temperature.", "The conductivity would be 30% higher without four-phonon scattering, and unchanged in the relaxation-time approximation.", "Our own correction for the longest sound waves, which phono3py's mesh samples poorly, gives 15% of the conductivity.", "The grains' walls are taken to scatter every phonon. The conductivity in grains includes 0.11 W/(m K) of tunnelling, which was calculated again with the walls' scattering added to the modes' widths. The values by axis within one grain include tunnelling.", "Tunnelling isn't calculated again for the mean values without four-phonon scattering and with one isotope of each element, but is held at 0.11 W/(m K).", "By the fitted force constants, the lowest optical mode at Γ is 51 cm⁻¹, moving the atoms mostly along c, with 61% of its kinetic energy on Ag, 27% on Cu and 10% on S; and the lowest mode of the waves that double the cell, at q = (1/2, 0, 1/2), is 27 cm⁻¹, moving the atoms mostly along c, with 68% of its kinetic energy on Ag, 17% on S and 11% on Cu. Under 40 cm⁻¹ the fit can be off by tens of cm⁻¹, and can hide a weak instability. A mode can be low because its atoms are heavy, so these shares needn't show which atom is held most loosely.", "A separate calculation of its harmonic spectrum, by frozen waves, found no imaginary mode at its own wavevectors."]}, "run_times": {"this_property": ["Drawing of randomly displaced supercells: 2 s on 4 vCPUs (Intel Xeon).", "r²SCAN single point, 210 runs: from 6 s (21 atoms, 32 k-points) to 36 s (35 atoms, 72 k-points) on 16 vCPUs, summing to 47 min.", "phono3py and FourPhonon, phonon Boltzmann transport with three-phonon scattering and randomly sampled four-phonon processes, after a fit of force constants to given forces (7 atoms, 1,694 three-phonon q-points): 5.8 min on 16 vCPUs (AMD EPYC).", "Together these used 14 vCPU-hours."]}}